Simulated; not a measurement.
{"formula": "C21H16ClNO", "space_group": "P-1", "property": "band gap", "method": {"name": "HSE06, without phonons or spin–orbit coupling, but for the values that name the coupling", "program": "dft", "known_error": ""}, "notes": ["HSE06's band edges were sought on its k-mesh, at points where the ground state's bands lie at or near their edges, and where its own levels pointed to a narrower gap. So a place that symmetry doesn't fix is usually taken from those bands, and is only rough.", "Coordinates of k are in the reciprocal axes of the conventional cell."], "structure": {"cell": {"a": 8.257, "b": 9.712, "c": 10.934, "alpha": 86.14, "beta": 75.44, "gamma": 69.49}, "sites": [["C", "2i", 0.0258, 0.1462, 0.3911], ["C", "2i", 0.0375, 0.0036, 0.2154], ["C", "2i", 0.0418, 0.9416, 0.6619], ["C", "2i", 0.1724, 0.1794, 0.3205], ["C", "2i", 0.182, 0.0395, 0.143], ["C", "2i", 0.1742, 0.4343, 0.6419], ["C", "2i", 0.1846, 0.3189, 0.7252], ["C", "2i", 0.2486, 0.1283, 0.1962], ["C", "2i", 0.2494, 0.6153, 0.0281], ["C", "2i", 0.2547, 0.9912, 0.0091], ["C", "2i", 0.2753, 0.0932, 0.9174], ["C", "2i", 0.276, 0.4892, 0.0995], ["C", "2i", 0.3091, 0.4193, 0.5325], ["C", "2i", 0.3045, 0.729, 0.0536], ["C", "2i", 0.3267, 0.1857, 0.6976], ["C", "2i", 0.3342, 0.0598, 0.7846], ["C", "2i", 0.3587, 0.4746, 0.198], ["C", "2i", 0.3879, 0.712, 0.1528], ["C", "2i", 0.4145, 0.5866, 0.2244], ["C", "2i", 0.452, 0.2871, 0.5044], ["C", "2i", 0.4591, 0.1697, 0.5854], ["H", "2i", 0.0147, 0.0647, 0.8263], ["H", "2i", 0.0347, 0.8125, 0.5123], ["H", "2i", 0.0618, 0.5363, 0.6631], ["H", "2i", 0.0798, 0.3314, 0.8109], ["H", "2i", 0.1571, 0.9668, 0.6086], ["H", "2i", 0.2287, 0.2436, 0.3633], ["H", "2i", 0.2312, 0.4038, 0.0772], ["H", "2i", 0.2345, 0.206, 0.9489], ["H", "2i", 0.302, 0.5108, 0.4691], ["H", "2i", 0.3143, 0.8345, 0.8798], ["H", "2i", 0.3636, 0.1533, 0.1414], ["H", "2i", 0.3825, 0.3749, 0.252], ["H", "2i", 0.4355, 0.7972, 0.1712], ["H", "2i", 0.4842, 0.5751, 0.2983], ["H", "2i", 0.4327, 0.9349, 0.4363], ["H", "2i", 0.4434, 0.726, 0.5815], ["O", "2i", 0.3868, 0.9324, 0.739], ["N", "2i", 0.2846, 0.8511, 0.9758], ["Cl", "2i", 0.1477, 0.6312, 0.9046]], "relaxed_in": "r²SCAN+rVV10", "starting_structure": "a measured one from the Crystallography Open Database"}, "values": {"band_gap_eV": 3.22, "gap_type": "indirect", "valence_top_at": "zone-boundary point k = (0.5, 0.5, 0.5)", "conduction_bottom_at": "zone-boundary point k = (0, 0.5, −0.5)", "least_direct_gap_eV": 3.27, "least_direct_gap_at": "near k = (0.3, 0.62, −0.39)", "band_gap_with_spin_orbit_eV": 3.22}, "ground_state": {"method": "r²SCAN+rVV10", "program": "dft", "energy_above_hull_meV_per_atom": 223, "band_gap_eV": 2.53, "magnetic_order": "none"}, "notes_on_the_results": {"notes": ["Spin–orbit coupling doesn't change the gap in r²SCAN on this structure, and so is taken not to change HSE06's.", "The remaining notes are on the crystal's structure and ground state.", "Its volume ends 8% smaller than in the measured structure from which it began. The calculation leaves out thermal and zero-point expansion."]}, "run_times": {"this_property": ["HSE06 single point with band energies (80 atoms, 12 k-points, bands at 7 k-points): 52 s on 32 vCPUs (Intel Xeon).", "r²SCAN single point, 2 runs (80 atoms): 8 s (18 k-points) and 59 s (60 k-points) on 16 vCPUs.", "r²SCAN single point with band energies, 3 runs (80 atoms, 18 k-points): from 22 s (bands at 15 k-points) to 45 s (bands at 96 k-points) on 16 vCPUs (Intel Xeon), summing to 1.9 min.", "r²SCAN+SOC single point with band energies (80 atoms, 18 k-points, with a search for the band edges over many further k-points): 49 s on 16 vCPUs (Intel Xeon).", "Together these used 88 vCPU-minutes.", "Of these, the runs added for a study of the band edges with spin–orbit coupling (methods run: r²SCAN, r²SCAN+SOC) used 61 vCPU-minutes.", "A calculation may also rest on runs that weren't added for it."]}}